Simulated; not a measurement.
{"formula": "Ba4InGa3", "space_group": "Pmm2", "property": "orbital make-up of the electronic states", "method": {"name": "r²SCAN, with Löwdin's projections of the states", "program": "our DFT code", "known_error": "In our tests on 61 crystals, our DFT code and VASP agreed within 0.05 eV on a centre and 1 point on a share nine times in ten, but another choice of orbitals often changes a share by 10 to 60% of itself, and typically moves a centre by 0.1 eV, or by 0.3 for an early metal's d and 0.7 for a metal's p."}, "notes": ["Our DFT code projects the states on free atoms' orbitals, made orthogonal by Löwdin's method, and our own script averages over energy, so counts and shares are approximate.", "A shell's centre is the mean energy of the middle 80% of its filled states, over all its element's atoms, and its marks are the means around their 10% and 90% points. Its count includes its share of the bonds, so a formally empty shell has one too.", "Energies are from the Fermi level, and states are counted down to −17 eV. A shell may have gaps between its marks, so its centre is a mean and needn't be a level. Weight in a distant band can pull a mark far out, and the centre too.", "Densities of states are of both spins, and are converged to about 5%, except beside narrow peaks and in dips. Those at the Fermi level are averaged over about 0.1 eV, so beside a steep edge they take in its tail.", "The rest of the states lies in shells that aren't named, such as most elements' outer s, or in no orbital, as between the atoms. Most metals' empty p shells aren't projected on, so their neighbours' counts and shares take in part of that weight.", "The empty d shell of Ba is projected on for the shares, and not for the counts.", "The d shell of Ba is wide enough to take in part of the neighbours' states, so its weight at the Fermi level can be too high.", "These states are calculated without spin–orbit coupling, which would split Ba 5p and In 5p."], "caution": "The crystal's structure or ground state is in some doubt; see the notes after the results.", "structure": {"cell": {"a": 4.641, "b": 5.187, "c": 12.282}, "sites": [["Ba", "1a", 0, 0, 0], ["Ba", "1b", 0, 0.5, 0.4863], ["Ba", "1c", 0.5, 0, 0.2759], ["Ba", "1d", 0.5, 0.5, 0.7796], ["In", "1a", 0, 0, 0.6925], ["Ga", "1b", 0, 0.5, 0.1893], ["Ga", "1c", 0.5, 0, 0.5696], ["Ga", "1d", 0.5, 0.5, 0.084]], "relaxed_in": "r²SCAN", "starting_structure": "a calculated one from the Alexandria database"}, "values": {"filled_shells": {"Ba 5p": {"electrons_per_atom": 6.0, "centre_eV": -14.13, "lower_mark_eV": -14.4, "upper_mark_eV": -13.9}, "In 5s": {"electrons_per_atom": 1.4, "centre_eV": -5.15, "lower_mark_eV": -7.1, "upper_mark_eV": -2.8}, "In 5p": {"electrons_per_atom": 2.8, "centre_eV": -1.43, "lower_mark_eV": -6.6, "upper_mark_eV": -0.2}, "Ga 4s": {"electrons_per_atom": 1.4, "centre_eV": -5.73, "lower_mark_eV": -7.3, "upper_mark_eV": -3.1}, "Ga 4p": {"electrons_per_atom": 2.8, "centre_eV": -1.43, "lower_mark_eV": -6.3, "upper_mark_eV": -0.2}}, "states_at_the_fermi_level_per_eV_per_atom": 0.82, "mean_states_per_eV_per_atom_in_ranges_from_the_fermi_level": {"−1.5 to 0 eV": 0.82, "−0.3 to 0 eV": 1.02, "0 to 0.3 eV": 0.87, "0 to 1.5 eV": 0.81}, "shares_at_the_fermi_level_percent": {"Ba 5d": 43, "Ga 4p": 36, "In 5p": 12, "Ga 4s": 1, "the rest": 8}, "states_at_the_fermi_level_per_eV_per_atom_of_its_element": {"Ba 5d": 0.71, "In 5s": 0.028, "In 5p": 0.77, "Ga 4s": 0.025, "Ga 4p": 0.78}}, "ground_state": {"method": "r²SCAN", "program": "our DFT code", "energy_above_hull_meV_per_atom": 55, "magnetic_order": "ferromagnetic", "kind_of_order_is_decided_in_this_method": false}, "notes_on_the_results": {"notes": ["Within 1.5 eV of the Fermi level the density of states, per eV and atom and averaged over about 0.1 eV, is highest (1.09) at −0.20 eV. It stays above half of that from −1.63 to +0.47 eV, which reaches beyond those 1.5 eV. Within 1.5 eV of the Fermi level it is lowest (0.49) at +0.55 eV.", "The remaining notes are on the crystal's structure and ground state.", "The magnetic order is undecided, since the lowest states are too close to rank with confidence. DFT often gives a metal weak moments that the real one lacks, so this one's may not be real."]}, "run_times": {"this_property": ["Our DFT code, r²SCAN single point with density of states, 2 runs (8 atoms, 168 k-points, 1,092-point k-mesh for the density of states, spin-polarised): 2.2 to 2.5 min each on 16 vCPUs (AMD EPYC).", "Of these, the runs added for the analysis of the shells (methods run: r²SCAN) used 40 vCPU-minutes.", "Of these, the runs added for the analysis of the Fermi level (methods run: r²SCAN) used 35 vCPU-minutes.", "A calculation may also rest on runs that weren't added for it."]}}